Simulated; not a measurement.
{"formula": "NaErMgCl6", "space_group": "P-31c", "property": "refractive index and optical absorption", "method": {"name": "r²SCAN+rVV10 by independent particles, moved to HSE06's gap, without excitons, local fields, phonons or spin–orbit coupling", "program": "our DFT code", "known_error": "We have no test with 4f electrons held in the core, and in our tests on 54 other crystals with direct gaps over 1.2 eV, it missed the refractive index measured below the gap by 3% on average."}, "notes": ["The 4f electrons of Er are held in the core, so every transition from or to them is missing, and the real crystal can absorb light below these onsets.", "The onsets rest on HSE06's gap, which is too narrow in such halides, and leave out excitons, which lower a real edge and so take back part of that error. In our tests on five, that gap lay from 1.5 eV under the measured edge of absorption to 0.3 above it.", "The remaining notes are on the crystal's structure and ground state.", "Er is calculated as trivalent, with its 4f electrons held in the core, so their moment and levels are left out. Its PAW file is pslibrary's, regenerated with an added f projector that was set by agreement with VASP.", "The gap in r²SCAN+rVV10 is usually too narrow, but the 4f levels that are left out, above all Pr's and Tb's, can really lie inside a wide gap, and make the real one narrower still."], "values": {"refractive_index_at_long_wavelengths": 1.7, "electronic_permittivity": 2.9, "refractive_index_at_589_nm": 1.72, "refractive_index_at_589_nm_by_polarisation": {"across c": 1.73, "along c": 1.71}, "birefringence_at_long_wavelengths": 0.021, "birefringence_at_589_nm": 0.023, "abbe_number": 46, "onset_of_direct_absorption_at_1_per_μm_eV": 6.76, "onset_above_band_gap_eV": 0.13, "onset_of_direct_absorption_at_10_per_μm_eV": 6.98, "direct_absorption_at_589_nm_per_μm": 0, "efficiency_of_an_ideal_solar_cell_0.5_μm_thick_by_direct_absorption_percent": 0.0}, "structure": {"cell": {"a": 6.535, "c": 12.042}, "sites": [["Na", "2b", 0, 0, 0], ["Er", "2c", "1/3", "2/3", 0.25], ["Mg", "2d", "2/3", "1/3", 0.25], ["Cl", "12i", 0.0122, 0.3601, 0.631]], "relaxed_in": "r²SCAN+rVV10", "starting_structure": "a calculated one from the Alexandria database"}, "ground_state": {"method": "r²SCAN+rVV10", "program": "our DFT code", "energy_above_hull_meV_per_atom": 0, "magnetic_order_without_4f_moments": "none"}, "notes_on_the_results": {"notes": ["Every transition is moved up by 0.90 eV, which makes the least direct gap 6.70 eV, as in HSE06. The band gap in HSE06 is 6.63 eV, and without phonons nothing is absorbed between the two.", "The transition across r²SCAN+rVV10's least direct gap, at Γ, is forbidden or nearly so: its Kane energy 2|p|²/m is under 0.01 eV. The first transition at that point whose mean Kane energy is 1 eV or more lies 0.31 eV higher.", "Up to 14 eV, the mean ε₂, smoothed by 0.1 eV, has peaks of 3.6 at 7.6 eV, 5.3 at 9.8 eV and 4.6 at 11.5 eV."]}, "run_times": {"this_property": ["Our DFT code, HSE06 single point with band energies (18 atoms, 18 k-points, bands at 6 k-points): 1.9 min on 16 vCPUs (Intel Xeon).", "Our DFT code, r²SCAN+rVV10 single point with independent-particle optics (18 atoms, 48 k-points, 170 bands, k·p interpolation between the k-points): 2.8 min on 4 vCPUs (Intel Xeon).", "Our DFT code, r²SCAN+rVV10 single point with independent-particle optics (18 atoms, 48 k-points, 1 k-point for the optics, 62 empty bands): 58 s on 4 vCPUs (Intel Xeon).", "Together these used 46 vCPU-minutes."]}}